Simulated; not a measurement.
{"formula": "Gd4Ni13C4", "space_group": "Cmmm", "property": "magnetic ground state among collinear orders", "method": {"name": "r²SCAN", "program": "dft", "known_error": "On metals of V to Ni other than oxides and halides in our tests, it told rightly whether a magnet has a net moment or is an antiferromagnet in 82 of 96, made strong magnets' net moments 14% too large on average, and gave moments to 13 of 22 that have no magnetic order. Its competing phases and elements may have used any of our builds. Put on one zero, their energies agreed within 0.13 meV per atom in nine of ten, but about one magnetic run in fifty ended in another state."}, "notes": ["The moments are spins alone, and a site's is that within a sphere whose radius is about 0.4 of its atom's shortest bond.", "A label such as Gd1 counts that element's sites, in the structure's order.", "The polarisation is averaged over about 0.1 eV.", "In our tests r²SCAN made most magnetic metals' net moments too large, a few by over half. A weak moment can be several times too large, and even a large one may not be real."], "caution": "Some of these results are doubtful; see the notes after them.", "structure": {"cell": {"a": 11.706, "b": 11.92, "c": 3.865}, "sites": [["Gd", "4g", 0.1531, 0, 0], ["Gd", "4i", 0, 0.311, 0], ["Ni", "2c", 0.5, 0, 0.5], ["Ni", "4e", 0.25, 0.25, 0], ["Ni", "4g", 0.3778, 0, 0], ["Ni", "8q", 0.1082, 0.1766, 0.5], ["Ni", "8q", 0.1815, 0.3916, 0.5], ["C", "4f", 0.25, 0.25, 0.5], ["C", "4j", 0, 0.057, 0.5]], "relaxed_in": "r²SCAN", "starting_structure": "a calculated one from the Materials Project"}, "values": {"magnetic_order": "ferrimagnetic", "kind_of_order_is_decided_in_this_method": false, "net_moment_μB_per_formula_unit": 27.24, "magnetisation_T": 1.18, "site_moments_μB": {"Gd1": 6.99, "Gd2": 7.02, "Ni1": -0.31, "Ni3": -0.25, "Ni4": -0.05, "Ni5": -0.24}, "spin_polarisation_at_fermi_level_percent": 11, "list_of_orders": [{"order": "the ground state's order (spins opposed in none of the Gd1–Gd1 pairs at 3.58 Å, none at 3.86 Å, none of the Gd1–Gd2 pairs at 4.12 Å, none at 4.64 Å and all of the Gd2–Ni1 pairs at 2.97 Å)", "energy_meV_per_magnetic_atom": 0}, {"order": "spins opposed in none of the Gd1–Gd1 pairs at 3.58 Å, none at 3.86 Å, all of the Gd1–Gd2 pairs at 4.12 Å, none at 4.64 Å and all of the Gd2–Ni1 pairs at 2.97 Å", "energy_meV_per_magnetic_atom": 2.4}, {"order": "spins opposed in all of the Gd1–Gd1 pairs at 3.58 Å, none at 3.86 Å, half of the Gd1–Gd2 pairs at 4.12 Å, none at 4.64 Å and all of the Gd2–Ni1 pairs at 2.97 Å", "energy_meV_per_magnetic_atom": 3.3}]}, "ground_state": {"method": "r²SCAN", "program": "dft", "energy_above_hull_meV_per_atom": 10}, "notes_on_the_results": {"notes": ["By their coarse meshes of k-points, the list's energies can be several meV off.", "The magnetic order is undecided, since the lowest states are too close to rank with confidence. One of them has opposed spins and no net moment, and the values are for another.", "This is the lowest state found from 25 collinear starts. The list's distances and energies, per Gd, are from rougher runs with fewer k-points, on the structure relaxed from parallel spins. Some spins of a parallel start turned over by themselves, so there is no relaxed parallel state to compare with. The list leaves out further states, from +5.0 up."]}}